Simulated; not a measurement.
{"formula": "Ti6Nb2Bi", "space_group": "P2_1/m", "property": "orbital make-up of the electronic states", "method": {"name": "r²SCAN, with Löwdin's projections of the states", "program": "our DFT code", "known_error": "In our tests on 61 crystals, our DFT code and VASP agreed within 0.05 eV on a centre and 1 point on a share nine times in ten, but another choice of orbitals often changes a share by 10 to 60% of itself, and typically moves a centre by 0.1 eV, or by 0.3 for an early metal's d and 0.7 for a metal's p."}, "notes": ["Our DFT code projects the states on free atoms' orbitals, made orthogonal by Löwdin's method, and our own script averages over energy, so counts and shares are approximate.", "A shell's centre is the mean energy of the middle 80% of its filled states, over all its element's atoms, and its marks are the means around their 10% and 90% points. Its count includes its share of the bonds, so a formally empty shell has one too.", "Energies are from the Fermi level, and states are counted down to −17 eV. A shell may have gaps between its marks, so its centre is a mean and needn't be a level. Weight in a distant band can pull a mark far out, and the centre too.", "Densities of states are of both spins, and are converged to about 5%, except beside narrow peaks and in dips. Those at the Fermi level are averaged over about 0.1 eV, so beside a steep edge they take in its tail.", "The rest of the states lies in shells that aren't named, such as most elements' outer s, or in no orbital, as between the atoms. Most metals' empty p shells aren't projected on, so their neighbours' counts and shares take in part of that weight.", "These states are calculated without spin–orbit coupling, which would split Bi 6p.", "The remaining notes are on the crystal's structure and ground state.", "r²SCAN can give a metal moments that are too large, or that the real one lacks, and can choose the wrong order."], "structure": {"cell": {"a": 7.249, "b": 4.629, "c": 10.066, "beta": 102.39}, "sites": [["Ti", "2e", 0.002, 0.25, 0.0725], ["Ti", "2e", 0.0133, 0.25, 0.4262], ["Ti", "2e", 0.3295, 0.25, 0.9818], ["Ti", "2e", 0.3447, 0.25, 0.6243], ["Ti", "2e", 0.6765, 0.25, 0.5349], ["Ti", "2e", 0.9877, 0.25, 0.7563], ["Nb", "2e", 0.3177, 0.25, 0.3019], ["Nb", "2e", 0.664, 0.25, 0.8578], ["Bi", "2e", 0.6746, 0.25, 0.1973]], "relaxed_in": "r²SCAN", "starting_structure": "a calculated one from the Alexandria database"}, "values": {"filled_shells": {"Ti 3d": {"electrons_per_atom": 2.9, "centre_eV": -1.17, "lower_mark_eV": -2.8, "upper_mark_eV": -0.3}, "Nb 4d": {"electrons_per_atom": 4.5, "centre_eV": -1.58, "lower_mark_eV": -3.2, "upper_mark_eV": -0.5}, "Bi 6s": {"electrons_per_atom": 1.6, "centre_eV": -12.02, "lower_mark_eV": -12.2, "upper_mark_eV": -9.2}, "Bi 6p": {"electrons_per_atom": 3.7, "centre_eV": -3.89, "lower_mark_eV": -5.3, "upper_mark_eV": -1.4}}, "states_at_the_fermi_level_per_eV_per_atom": 0.88, "mean_states_per_eV_per_atom_in_ranges_from_the_fermi_level": {"−1.5 to 0 eV": 1.39, "−0.3 to 0 eV": 1.0, "0 to 0.3 eV": 0.78, "0 to 1.5 eV": 0.98}, "shares_at_the_fermi_level_percent": {"Ti 3d": 68, "Nb 4d": 17, "Bi 6p": 2, "the rest": 13}, "states_at_the_fermi_level_per_eV_per_atom_of_its_element": {"Ti 3d": 0.9, "Nb 4d": 0.69, "Bi 6s": 0.018, "Bi 6p": 0.14}}, "ground_state": {"method": "r²SCAN", "program": "our DFT code", "energy_above_hull_meV_per_atom": 43, "magnetic_order": "antiferromagnetic"}, "notes_on_the_results": {"notes": ["Within 1.5 eV of the Fermi level the density of states, per eV and atom and averaged over about 0.1 eV, is highest (1.77) at −0.75 eV. It stays above half of that from −1.73 to −0.03 eV, which reaches beyond those 1.5 eV. Within 1.5 eV of the Fermi level it is lowest (0.70) at +0.30 eV."]}, "run_times": {"this_property": ["Our DFT code, r²SCAN single point with density of states (36 atoms, 120 k-points, 504-point k-mesh for the density of states, spin-polarised): 18 min on 16 vCPUs (Intel Xeon)."]}}